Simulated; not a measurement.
{"formula": "CsKRe2O8", "space_group": "R-3m", "property": "Bader charges", "method": {"name": "r²SCAN, with Bader's analysis of the density", "program": "our DFT code", "known_error": "In our tests on over 100 crystals, our DFT code's and VASP's mean charges of an element differed by 0.01 e in the median, and by about 0.3 e at most, in perchlorates, where our DFT code's match a calculation with all the electrons."}, "notes": ["A Bader charge is not an oxidation state: in a salt it's usually smaller, and in an alloy it also counts how the atoms share the space.", "Our own script averages the atoms' charges, and gives any maximum of the density on a bond between two like atoms of a non-metal or metalloid to those atoms.", "The values leave out spin–orbit coupling.", "The remaining notes are on the crystal's structure and ground state.", "The gap in r²SCAN is typically 20 to 30% too narrow, by our tests."], "values": {"mean_charges_e": {"Cs": 0.94, "K": 0.9, "Re": 2.9, "O": -0.95}, "mean_basin_volumes_Å3": {"Cs": 36.0, "K": 19.4, "Re": 11.9, "O": 18.9}}, "structure": {"cell": {"a": 6.143, "c": 21.232}, "sites": [["Cs", "3a", 0, 0, 0], ["K", "3b", 0, 0, 0.5], ["Re", "6c", 0, 0, 0.2318], ["O", "6c", 0, 0, 0.1501], ["O", "18h", 0.1532, 0.8468, 0.2588]], "relaxed_in": "r²SCAN", "starting_structure": "a calculated one from the Alexandria database"}, "ground_state": {"method": "r²SCAN", "program": "our DFT code", "energy_above_hull_meV_per_atom": 25, "magnetic_order": "none"}, "notes_on_the_results": {"notes": ["The remaining notes are on the crystal's structure and ground state.", "The crystal's relaxation began in space group C2/m with 12 atoms in the primitive cell, and ended within 0.03 Å of the higher symmetry of space group R-3m."]}, "run_times": {"this_property": ["Our DFT code, r²SCAN single point with Bader charges (12 atoms, 180 k-points): 15 s on 4 vCPUs (Intel Xeon)."]}}